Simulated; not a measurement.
{"formula": "Cu2MnInS4", "space_group": "I-42m", "property": "plasma frequency and Fermi velocity", "method": {"name": "r²SCAN", "program": "The DFT code and BoltzTraP2 26.3.1", "known_error": "In our tests on 28 metals, its plasma frequencies missed the measured ones by 13% in the median and were mostly too high, most of all in the magnets Fe and FeSn, at 1.7 and 2.6 times the measured."}, "notes": ["BoltzTraP2 interpolated the bands from 153 irreducible k-points. The sums over the Fermi surface are at 300 K, without spin–orbit coupling. The plasma frequency is Drude's, unscreened. All electrons are taken to have one mean free path λ, which isn't calculated. Correlations that make electrons heavier are left out.", "These are the figures of the magnetic order that is given, and can change much with that order.", "The remaining notes are on the crystal's structure and ground state.", "Without a U, r²SCAN can turn an insulating sulfide or selenide with moments into a metal, as r²SCAN did GaV₄S₈ in our tests, though most such metals had no gap in HSE06 either.", "r²SCAN can give a metal moments that are too large, or that the real one lacks, and can choose the wrong order."], "caution": "The crystal's structure or ground state is in some doubt; see the notes after the results.", "values": {"plasma_frequency_eV": 2.4, "rms_fermi_velocity_1e5_m_per_s": 3.24, "resistivity_times_mean_free_path_1e-16_ohm_m2": 31.1, "lowest_plasma_frequency_eV": 2.35, "highest_plasma_frequency_eV": 2.48, "resistivity_times_mean_free_path_along_best_axis_1e-16_ohm_m2": 29.0, "resistivity_times_mean_free_path_along_worst_axis_1e-16_ohm_m2": 32.3, "spin_polarisation_of_current_percent": 100}, "structure": {"cell": {"a": 5.453, "c": 10.813}, "sites": [["Cu", "4d", 0, 0.5, 0.25], ["Mn", "2a", 0, 0, 0], ["In", "2b", 0, 0, 0.5], ["S", "8i", 0.2402, 0.2402, 0.1353]], "relaxed_in": "r²SCAN", "starting_structure": "a calculated one from the Alexandria database"}, "ground_state": {"method": "r²SCAN", "program": "dft", "energy_above_hull_meV_per_atom": 7, "magnetic_order": "ferromagnetic"}, "notes_on_the_results": {"notes": ["The plasma frequency is 2.35 eV in the ab plane and 2.48 along c, with a root mean square of 2.40.", "The resistivity times λ is 32.3 × 10⁻¹⁶ Ω m² in the ab plane and 29.0 along c, with a harmonic mean of 31.1.", "The mean plasma frequency is 2.40 eV for the majority spin and 0.00 eV for the minority spin, which add in squares. In these sums the two spins have 0.42 and 0.00 states per eV and atom. With one relaxation time, the current's spin polarisation is 100%, in favour of the majority spin.", "The remaining notes are on the crystal's structure and ground state.", "The Mn ions lie on a symmetry axis and, by a rough count from the net moment, may have their d level partly filled. Uniform strains that split it led to no clearly lower state, but no run started from a Jahn–Teller distortion that alternates from ion to ion. So r²SCAN could have missed a gap that needs such a distortion, or an order of the orbitals or charges."]}, "run_times": {"this_property": ["r²SCAN single point with band energies, 3 runs (8 atoms, 600 k-points, spin-polarised): from 22 s (bands at 50 k-points) to 36 s (bands at 320 k-points) on 16 vCPUs (AMD EPYC), summing to 85 s.", "BoltzTraP2, band interpolation and Boltzmann transport, 2 runs (8 atoms, 7 bands): 3 s (50 irreducible k-points) and 4 s (153 irreducible k-points) on 4 vCPUs (AMD EPYC).", "Together these used 23 vCPU-minutes."]}}